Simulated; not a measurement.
{"formula": "AgGeSiP3", "space_group": "Cm", "property": "point defect", "of": {"defect": "Si on Ge's site"}, "method": {"name": "r²SCAN supercell at one k-point, searched from several starting structures in PBEsol, corrected for its size, and set against HSE06's band edges", "program": "VASP 6.6.1, with our DFT code for the band edges and the permittivity, and pydefect 0.10.1 for the correction", "known_error": "This sort of defect wasn't checked systematically, but donors' levels deeper than 0.1 eV were 0.4 eV from measured ones on average, and anion vacancies' 0.6 eV; formation energies were 0.5 eV off for Schottky and Frenkel pairs, nearly all in halides, and a like calculation of neutral oxygen vacancies was 0.8 eV off; those tests had no host whose gap r²SCAN closes."}, "notes": ["Charges from +2 to −2 were calculated, in a supercell of 54 atoms whose images lie 11.3 Å apart. There, at one mean-value k-point, away from Γ, VASP relaxed 16 defect structures with PBEsol, and then, with r²SCAN, the best at each charge that the defect held. A relaxation stops, often at its first step in the second functional, once it is predicted to gain under 4 meV more in the first or 8 meV in the second, and that gain is counted. One that runs out of steps may have up to 50 meV left. The size correction (after Kumagai and Oba) uses a static permittivity of 12.0 to 12.7 by axis, from our DFT code's perturbation theory with r²SCAN. That functional gives this crystal next to no gap, so the permittivity is a rough one, from a coarse k-mesh that avoids the points of high symmetry, and with the response to a field in HSE06.", "An electron that might trap itself beside it wasn't sought. Only the nearest neighbours are listed, so longer bonds may be left out."], "caution": "Some of these results are doubtful; see the notes after them.", "structure": {"cell": {"a": 12.743, "b": 3.753, "c": 5.608, "beta": 115.89}, "sites": [["Ag", "2a", 0, 0, 0], ["Ge", "2a", 0.3336, 0, 0.3368], ["Si", "2a", 0.6635, 0, 0.665], ["P", "2a", 0.1735, 0, 0.9139], ["P", "2a", 0.5033, 0, 0.2928], ["P", "2a", 0.8218, 0, 0.5803]], "relaxed_in": "r²SCAN", "starting_structure": "a calculated one from the Open Quantum Materials Database"}, "values": {"host_band_gap_eV": 0.31, "stable_charges": [0], "transition_levels": [], "formation_energy_with_fermi_level_at_valence_band_top_eV": {"0": -0.13, "-2": 1.24}, "formation_energy_with_fermi_level_in_mid_gap_eV": -0.13, "growth_for_these_energies": {"favours_the_defect": "most", "chemical_potentials_from_elements_at_0_K_eV": {"Si": -0.35, "Ge": -0.04}, "in_equilibrium_with": ["the phases into which the crystal would decompose, in its place", "solid SiP₂ from the Materials Project", "solid Ag₃Ge₅P₆ from the Materials Project", "solid Ag₃GeP₇ (structure by analogy)", "solid AgSi₂P₃ from our own calculations"]}}, "ground_state": {"method": "r²SCAN", "program": "our DFT code", "energy_above_hull_meV_per_atom": 22, "magnetic_order": "none"}, "notes_on_the_results": {"notes": ["Its formation energy is below zero at every Fermi level, so either the crystal takes up this defect in bulk, or a competing phase that would limit it isn't listed.", "Aligned by the mean electrostatic potential, HSE06's valence-band top lies 0.24 eV below r²SCAN's, and its conduction-band bottom 0.15 eV above r²SCAN's, whose bands overlap by 0.08 eV with the supercell's settings. Since its bands meet or nearly do, r²SCAN's edges needn't be the same states as HSE06's, so whatever rests on them is rough. Unless it is said below, a deep level stays put while those edges move, so its depth changes by that edge's shift.", "The defect is neutral at every Fermi level, with no level in the gap. No negative state was found to be stable in the gap (though the crossing (0/−2) lies only 0.37 eV inside the conduction band).", "At a charge of 0, it has 4 P at 2.20 to 2.29 Å, where Ge had 4 P at 2.28 to 2.36 Å.", "At a charge of −2 it or the atoms near it can rearrange, but the best such structure that was found misses being stable by 0.74 eV where it comes nearest: it has 4 P at 2.21 to 2.30 Å, where Ge had 4 P at 2.28 to 2.36 Å, and one P atom has moved 0.7 Å off its site.", "These energies put the crystal 22 meV per atom above its competing phases of other formulas, which is within the functional's error, so it is taken as level with them, which narrows the chemical potentials' range or fixes them.", "The remaining notes are on the crystal's structure and ground state.", "The ground state's bands, in r²SCAN, touch or overlap only slightly, and that functional can close a real gap."]}, "run_times": {"this_property": ["Our DFT code, r²SCAN single point (6 atoms, 72 k-points): 7 s on 4 vCPUs (Intel Xeon Platinum 8375C).", "Our DFT code, HSE06 single point with band energies, 2 runs (6 atoms, 135 k-points): 49 s (bands at 5 k-points) and 71 s (bands at 4 k-points) on 16 vCPUs (AMD EPYC).", "Our DFT code, r²SCAN single point with band energies (6 atoms, 144 k-points, bands at 4 k-points): 8 s on 4 vCPUs (Intel Xeon 6975P-C).", "Our DFT code, r²SCAN DFPT permittivity and Born charges with their ground state (6 atoms, 72 k-points): 14 s on one H100 GPU.", "Our DFT code, HSE06 DFPT permittivity and Born charges with their ground state (6 atoms, 72 k-points): 8.4 min on 16 vCPUs (Intel Xeon 6975P-C).", "Our DFT code, r²SCAN DFPT Γ-point phonons with their ground state (6 atoms, 72 k-points): 19 min on 4 vCPUs (Intel Xeon Platinum 8259CL).", "pydefect, finite-size charge corrections, 14 runs: 2 to 3 s each on 4 vCPUs (AMD EPYC), summing to 33 s.", "Its runs, timed or not, include those on the perfect crystal, and any on an element, but not those behind its hull of competing phases."]}}